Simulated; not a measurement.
{"what": "The passage of one Mg atom through graphene with a single C vacancy whose 3 rim atoms are replaced by N.", "series": ["Metals through graphene with a single C vacancy whose 3 rim atoms are replaced by N (the metal changes)", "Mg through openings in graphene (the opening changes)"], "method": "Plane-wave PAW DFT in our DFT code, with a smooth cutoff about 510 eV, Gaussian smearing of 0.05 eV, a dipole correction and a search for lower electronic states at each minimum and top. Structures, and every value that names no other method, are from r²SCAN+rVV10 on a shifted 2×2 k-mesh, at its own lattice constant. The values of HSE06+rVV10, rev-vdW-DF2, RPBE are single points at those structures, and not their own minima or saddles. HSE06's rVV10 has our DFT code's own fitted damping. RPBE has no dispersion. Each value under energies includes the change that r²SCAN+rVV10 gave on a shifted 4×4 k-mesh. The periodic cell is neutral, with one guest, and the sheet free-standing, with no substrate, metal film or field. Energies are static, with no zero-point or thermal terms, and with collinear spin and no spin–orbit coupling.", "search": "The learned potential PET-MAD-S 1.6 proposed the structures: it dropped the atom on up to ten spots of each face (or of one, where they're alike) and put it at 16 random places in the sheet, all within 2.3 Å of the defect's middle, and relaxed 11 ways through, of which 1 had its minima relaxed in DFT. The minima and tops given here were then relaxed in r²SCAN+rVV10, with every atom free and the cell fixed, the tops by a climbing elastic band. The atom was also dropped into the widest channel in r²SCAN+rVV10 itself. The path is the lowest over all those hops, which may be joined through copies by symmetry. Hops that looked far lower than the highest weren't climbed. No path was tried on which the atom stays behind in place of one of the sheet's, so a lower route may exist.", "lab_check": "The barriers are unchecked, as we found no measured one for a metal's passage through a known opening. Against related measurements, mostly on supported sheets or bulk crystals, r²SCAN+rVV10 missed two of our marks. Taking a top under the free atom's energy plus 0.3 eV as passable, it gave 4 of 5 reported outcomes (3 of them inferred with DFT's help), but not the only one that was blocked, Au at bilayer silica. For K on graphene it gave a binding 46% (0.46 eV) stronger, and a height just over 7% lower, than those on graphite, against marks of 25% and 7%. It met our marks on 6 bond lengths in graphene's holes (1.2% off on average; 4 are EXAFS fits of N-doped carbon powders) and on adatoms' sites and magnetism (5 of 6 right, but not Co's site).", "known_errors": "The search can miss a lower path or minimum. A second one, with other random starts and twice the effort, moved 5 of 58 random cases' barriers by over 0.1 eV: one down by 0.4 eV (53%), and four up by 8 to 14%. Another learned potential led DFT to a barrier over 0.1 eV lower in 2 of 27 (by 4 to 5%), and to such a deeper minimum in 1 of 28 (by 7% of its binding). Cells about twice as large moved 10 barriers by 0.05 eV on average (1.5% of their mean, but 45% of the smallest), and their binding energies by up to 7%, though the cases that depend most on the k-mesh weren't among them. In 4 cases VASP, on the same structures, differed by up to 0.02 eV in the barrier (at most 8%) and up to 0.13 eV in the binding energy (29% of that one).", "definitions": "A minimum counts if the guest has pulled none of the sheet's atoms from its place and lies within 3.1 Å of the defect's axis, or else only where no other was found. A landing is the lowest such one that an atom dropped from that side relaxed into, which can lie within the sheet, or at which the proposed paths stopped at over 0.5 Å from the middle on that side, if the way from there has the same top. A barrier is the path's top over that landing, so it leaves out the energy to get away again afterwards. The binding energy is the free atom's and the empty sheet's, less that of the deepest minimum that counts, which needn't lie on the path. A height is over the sheet's middle plane, as that lies about the atom. The solid metal is hcp Mg.", "empty_sheet": {"cell": "N3C68", "unstrained_lattice_constant_A": 2.455, "faces_are_alike": true, "widest_straight_channel_radius_to_the_nuclei_A": 1.5, "buckling_A": 0.37, "cell_moment_muB": {"r²SCAN+rVV10": 1.0, "HSE06+rVV10": 1.0, "rev-vdW-DF2": 0.68, "RPBE": 0.87}, "work_function_of_the_upper_face_eV": 4.62, "about": "This is the lowest form that was found from starts near the plain cut. One whose atoms have hopped to other sites could be lower.", "largest_move_as_the_opening_relaxed_A": 0.21}, "free_atom_moment_muB": {"r²SCAN+rVV10": 0.0, "HSE06+rVV10": 0.0, "rev-vdW-DF2": 0.0, "RPBE": 0.0}, "outcome": "In r²SCAN+rVV10 the opening holds the atom 3.6 eV more tightly than the perfect sheet does, so getting away costs more than passing.", "energies": {"barrier_from_above_eV": {"r²SCAN+rVV10": 2.06, "HSE06+rVV10": 2.02, "rev-vdW-DF2": 2.11, "RPBE": 2.15}, "binding_energy_eV": {"r²SCAN+rVV10": 3.79, "HSE06+rVV10": 3.6, "rev-vdW-DF2": 3.39, "RPBE": 2.88}, "top_over_the_free_atom_eV": {"r²SCAN+rVV10": -1.73, "HSE06+rVV10": -1.58, "rev-vdW-DF2": -1.28, "RPBE": -0.73}, "deepest_minimum_over_the_solid_metal_eV": {"r²SCAN+rVV10": -1.98}, "top_over_the_solid_metal_eV": {"r²SCAN+rVV10": 0.09}, "deepest_minimum_over_an_adatom_on_the_perfect_sheet_eV": {"r²SCAN+rVV10": -3.65, "HSE06+rVV10": -3.43, "rev-vdW-DF2": -3.24, "RPBE": -2.93}, "top_over_an_adatom_on_the_perfect_sheet_eV": {"r²SCAN+rVV10": -1.59, "HSE06+rVV10": -1.41, "rev-vdW-DF2": -1.13, "RPBE": -0.78}}, "agreement": {"barrier_from_above": "The 4 functionals span 0.13 eV (6% of r²SCAN+rVV10's value), and agree on the sign.", "binding_energy": "The 4 functionals span 0.91 eV (24% of r²SCAN+rVV10's value), and agree on the sign.", "top_over_the_free_atom": "The 4 functionals span 1.00 eV (58% of r²SCAN+rVV10's value), and agree on the sign."}, "rates": {"about": "log₁₀ of the passages a second of an atom at the upper landing, by Arrhenius's law with an assumed, and not calculated, attempt frequency of 10¹³ per second. It leaves out getting away on the far side, and the atom's leaving by easier ways.", "at_100_C": {"r²SCAN+rVV10": -14.8, "HSE06+rVV10": -14.3, "rev-vdW-DF2": -15.5, "RPBE": -16.0, "spread_in_decades": 1.8}, "at_400_C": {"r²SCAN+rVV10": -2.4, "HSE06+rVV10": -2.1, "rev-vdW-DF2": -2.8, "RPBE": -3.1, "spread_in_decades": 1.0}}, "landing_from_above": {"height_A": 1.42, "nearest_neighbours_A": {"N": [1.99, 1.99, 2.0]}, "guest_hirshfeld_moment_muB": 0.51, "guest_bader_charge_e": 1.26, "largest_move_of_a_sheet_atom_A": 0.59, "cell_moment_muB": {"r²SCAN+rVV10": 0.78, "HSE06+rVV10": 0.96, "rev-vdW-DF2": 0.68, "RPBE": 0.7}, "work_function_of_the_upper_face_eV": 3.64}, "top_of_the_path": {"height_A": 0.05, "nearest_neighbours_A": {"N": [1.79, 1.79, 1.8]}, "guest_hirshfeld_moment_muB": 0.0, "guest_bader_charge_e": 1.7, "largest_move_of_a_sheet_atom_A": 1.1, "cell_moment_muB": {"r²SCAN+rVV10": 0.0, "HSE06+rVV10": 0.0, "rev-vdW-DF2": 0.0, "RPBE": 0.0}, "work_function_of_the_upper_face_eV": 3.65, "energy_of_bending_the_sheet_alone_eV": 2.02}, "path": {"about": "From above to below, in r²SCAN+rVV10, without the finer mesh. Energies count from the landing from above, and the images' include the smearing's entropy.", "steps": [{"minimum_eV": 0.0, "height_A": 1.42, "nearest_neighbours_A": {"N": [1.99, 1.99, 2.0]}}, {"hop": "climbed", "top_eV": 2.04, "images_height_A": [1.42, 1.36, 0.98, 0.05, -1.29, -1.42], "images_eV": [0.0, 0.14, 0.66, 2.05, 0.3, 0.0], "images_cell_moment_muB": [0.8, 0.8, 0.0, 0.0, 0.7, 0.8]}, {"minimum_eV": 0.0, "height_A": -1.42, "nearest_neighbours_A": {"N": [1.99, 1.99, 2.0]}}], "crosses_this_far_from_the_axis_A": 0.2}, "structures": {"about": "Cartesian positions in Å, from r²SCAN+rVV10, of the guest and of 24 of the sheet's atoms about its way.", "cell": [[14.728, 0.0, 0.0], [-7.364, 12.755, 0.0], [0.0, 0.0, 14.0]], "empty": ["N 1.30 -0.75 -0.04", "C -1.17 2.14 -0.05", "N -0.01 1.50 -0.17", "C -1.22 3.56 -0.01", "C 1.27 -2.08 0.02", "C 2.47 -2.84 0.02", "C 2.44 -0.06 -0.05", "C 3.70 -0.72 -0.03", "C 1.16 2.13 -0.10", "C 2.41 1.39 -0.09", "C 0.00 4.27 -0.02", "C 1.22 3.56 -0.03", "C 3.70 -2.13 0.00", "C 3.64 2.10 -0.06", "C -3.69 -0.72 0.01", "C -3.69 -2.13 0.02", "C -2.47 -2.83 0.03", "C -2.44 -0.05 0.07", "N -1.30 -0.74 0.20", "C -3.65 2.10 0.01", "C -2.41 1.39 0.01", "C 0.00 -4.20 0.05", "C -1.26 -2.08 0.10", "C 0.00 -2.78 0.07"], "landing_from_above": ["Mg 0.00 0.00 1.67", "N 1.35 -0.78 0.42", "C -1.19 2.16 0.21", "N 0.00 1.56 0.42", "C -1.23 3.56 0.02", "C 1.28 -2.11 0.21", "C 2.47 -2.85 0.02", "C 2.47 -0.05 0.22", "C 3.70 -0.72 0.02", "C 1.19 2.16 0.22", "C 2.42 1.40 0.21", "C 0.00 4.27 -0.03", "C 1.23 3.56 0.02", "C 3.70 -2.13 -0.03", "C 3.66 2.11 0.08", "C -3.70 -0.72 0.02", "C -3.70 -2.13 -0.03", "C -2.47 -2.85 0.02", "C -2.47 -0.05 0.21", "N -1.35 -0.78 0.41", "C -3.66 2.11 0.07", "C -2.42 1.40 0.21", "C 0.00 -4.22 0.07", "C -1.28 -2.11 0.21", "C 0.00 -2.80 0.21"], "top_of_the_path": ["Mg 0.11 0.13 0.10", "N 1.46 -0.82 -0.61", "C -1.21 2.21 0.54", "N 0.02 1.72 0.90", "C -1.24 3.59 0.29", "C 1.31 -2.15 -0.44", "C 2.49 -2.88 -0.27", "C 2.51 -0.05 -0.20", "C 3.73 -0.72 -0.10", "C 1.21 2.21 0.40", "C 2.40 1.39 0.09", "C 0.00 4.29 0.23", "C 1.24 3.60 0.20", "C 3.71 -2.14 -0.18", "C 3.65 2.11 0.05", "C -3.73 -0.72 0.10", "C -3.71 -2.14 -0.03", "C -2.49 -2.87 -0.15", "C -2.50 -0.05 0.16", "N -1.42 -0.81 -0.07", "C -3.66 2.11 0.24", "C -2.41 1.40 0.36", "C 0.00 -4.23 -0.29", "C -1.29 -2.14 -0.23", "C 0.00 -2.80 -0.37"]}, "run_times": ["relaxation with r²SCAN+rVV10 in our DFT code (2 atoms): 4 s on 8 vCPUs (AMD EPYC).", "starting structures, relaxed by the learned potential PET-MAD-S 1.6 (71 atoms): 63 s on 4 vCPUs (AMD EPYC).", "r²SCAN+rVV10 relaxations in our DFT code, with searches for lower electronic states, 7 runs (71 to 72 atoms): 146 to 348 s each on 16 vCPUs (AMD EPYC).", "a search for resting places and paths, by the learned potential PET-MAD-S 1.6 (72 atoms): 708 s on 8 vCPUs (AMD EPYC).", "r²SCAN+rVV10 climbing elastic band in our DFT code, with a search for lower electronic states at its top (72 atoms): 1,089 s on 16 vCPUs (Intel Xeon).", "single points in our DFT code, with searches for lower electronic states, by r²SCAN+rVV10, rev-vdW-DF2, RPBE, 4 runs (1 to 72 atoms): 58 to 666 s each on 16 vCPUs (AMD EPYC).", "HSE06+rVV10 single point in our DFT code, started from r²SCAN+rVV10's, with searches for lower electronic states, 4 runs (1 to 72 atoms): 15 to 43 s each on one H200.", "single points in our DFT code, with searches for lower electronic states, by r²SCAN+rVV10 (71 atoms): 136 s on 16 vCPUs (AMD EPYC).", "r²SCAN+rVV10 relaxation of the solid metal in our DFT code (2 atoms): 10 s on 8 vCPUs (AMD EPYC)."]}